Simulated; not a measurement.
{"formula": "Rb2MnZr3S8", "space_group": "R3m", "property": "refractive index and optical absorption", "method": {"name": "r²SCAN+rVV10 by independent particles, moved to HSE06's gap, without excitons, local fields, phonons or spin–orbit coupling", "program": "dft", "known_error": "We have no test on magnets, and in our tests on 54 other crystals with direct gaps over 1.2 eV, it missed the refractive index measured below the gap by 3% on average."}, "notes": ["In a magnet one shift for all transitions is crude, and those within an ion's own shell, which colour many such crystals, are missing.", "The onsets share the error of HSE06's gap. In our tests on eight chalcogenides of divalent manganese, HSE06 missed the measured gap by 0.3 eV on average, and was about 1 eV too narrow in the one oxide.", "The remaining notes are on the crystal's structure and ground state.", "Without a U, the gap in r²SCAN+rVV10 of a compound with moments on an open d shell can be several times too narrow.", "r²SCAN+rVV10 can choose the wrong magnetic order, or give one to a crystal that really has none."], "caution": "Some of these results are doubtful; see the notes after them.", "structure": {"cell": {"a": 7.426, "c": 24.452}, "sites": [["Rb", "3a", 0, 0, 0], ["Rb", "3a", 0, 0, 0.3473], ["Mn", "3a", 0, 0, 0.504], ["Zr", "9b", 0.1645, 0.8355, 0.8325], ["S", "3a", 0, 0, 0.2224], ["S", "3a", 0, 0, 0.7719], ["S", "9b", 0.165, 0.835, 0.1084], ["S", "9b", 0.1696, 0.8304, 0.5585]], "relaxed_in": "r²SCAN+rVV10", "starting_structure": "a calculated one from the Alexandria database"}, "values": {"refractive_index_at_long_wavelengths": 2.37, "electronic_permittivity": 5.63, "refractive_index_at_589_nm": 2.67, "refractive_index_at_589_nm_by_polarisation": {"across c": 2.84, "along c": 2.28}, "birefringence_at_long_wavelengths": 0.321, "birefringence_at_589_nm": 0.56, "abbe_number": null, "onset_of_direct_absorption_at_1_per_μm_eV": 1.85, "onset_above_band_gap_eV": 0.25, "onset_of_direct_absorption_at_10_per_μm_eV": 2.49, "direct_absorption_at_589_nm_per_μm": 1.5, "efficiency_of_an_ideal_solar_cell_0.5_μm_thick_by_direct_absorption_percent": 21.1}, "ground_state": {"method": "r²SCAN+rVV10", "program": "dft", "energy_above_hull_meV_per_atom": 14, "magnetic_order": "antiferromagnetic"}, "notes_on_the_results": {"notes": ["Every transition is moved up by 0.81 eV, which makes the least direct gap 1.64 eV, as in HSE06. The band gap in HSE06 is 1.60 eV, and without phonons nothing is absorbed between the two.", "The transition across r²SCAN+rVV10's least direct gap is forbidden or nearly so: its Kane energy 2|p|²/m is under 0.01 eV. The first transition at that point whose mean Kane energy is 1 eV or more lies 0.79 eV higher.", "Some polarisation reaches 1 per μm at 1.82 eV, and at 2.79 eV all of them do, a spread of 0.98 eV. By axis, it is first reached at 1.82 eV across c and 2.79 eV along c.", "Up to 9 eV, the mean ε₂, smoothed by 0.1 eV, has peaks of 5.7 at 3.9 eV and 6.5 at 7.3 eV.", "Light of 589 nm lies above the direct gap, so the index there is the real part of a complex one, which we haven't tested and which can change fast with the wavelength. The mean index rises by 0.1830 from 656 to 486 nm, for an Abbe number of 9.1, which doesn't count, since the crystal absorbs at or near those wavelengths.", "Sunlight (AM1.5G) offers 25.6 mA/cm² above the band gap of 1.60 eV, of which a film 500 nm thick on a mirror, with no reflection at its front, absorbs 17.8. With only the radiative loss of a perfect absorber with that gap, a film's efficiency would be 21.1%.", "The order of its spins splits polarisations that the given structure makes alike, so the spread of the onsets is unsure, and the birefringence may owe something to that order."]}, "run_times": {"this_property": ["HSE06 single point with band energies (28 atoms, 15 k-points, bands at 5 k-points, spin-polarised): 3.1 min on 32 vCPUs (Intel Xeon).", "r²SCAN+rVV10 single point with independent-particle optics (28 atoms, 64 k-points, 295 bands, k·p interpolation between the k-points, spin-polarised): 5.8 min on 16 vCPUs (Intel Xeon).", "r²SCAN+rVV10 single point with independent-particle optics (28 atoms, 64 k-points, 1 k-point for the optics, 83 empty bands, spin-polarised): 2.6 min on 16 vCPUs (Intel Xeon).", "Together these used 3.9 vCPU-hours."]}}